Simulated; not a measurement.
{"formula": "Cs2YUSe4", "space_group": "P2/m", "property": "orbital make-up of the electronic states", "method": {"name": "r²SCAN+rVV10, with Löwdin's projections of the states", "program": "our DFT code", "known_error": "In our tests on 61 crystals, our DFT code and VASP agreed within 0.05 eV on a centre and 1 point on a share nine times in ten, but another choice of orbitals often changes a share by 10 to 60% of itself, and typically moves a centre by 0.1 eV, or by 0.3 for an early metal's d and 0.7 for a metal's p."}, "notes": ["Our DFT code projects the states on free atoms' orbitals, made orthogonal by Löwdin's method, and our own script averages over energy, so counts and shares are approximate.", "A shell's centre is the mean energy of the middle 80% of its filled states, over all its element's atoms, and its marks are the means around their 10% and 90% points. Its count includes its share of the bonds, so a formally empty shell has one too.", "Energies are from the valence-band top, and states are counted down to −12 eV, or −17 for Cs 5p, Y 4d, U 6d and Se 4p. A shell may have gaps between its marks, so its centre is a mean and needn't be a level. Weight in a distant band can pull a mark far out, and the centre too.", "In reality the 5f states of U are much changed by spin–orbit coupling and by correlation, which are left out, so their figures are only a rough guide.", "The shares of the highest filled and the lowest empty state are means over any states that are degenerate with them. Those within 0.3 eV can differ, since a flatter band nearby can outweigh that state.", "The rest of the states lies in shells that aren't named, such as most elements' outer s, or in no orbital, as between the atoms. Most metals' empty p shells aren't projected on, so their neighbours' counts and shares take in part of that weight.", "The empty d shell of Cs isn't projected on, so the other atoms' shares take in part of that weight.", "The d shells of Y and U are wide enough to take in part of the neighbours' states, so their weight in the filled states can be too high.", "These states are calculated without spin–orbit coupling, which would split Cs 5p and Se 4p, and could mix or swap the make-up of the band edges.", "The remaining notes are on the crystal's structure and ground state.", "A partly filled 5f shell has several states in r²SCAN, and a calculation can end in one that is up to 0.1 eV per atom above the lowest, with another gap and another ranking of the magnetic orders.", "The ground state's moments on uranium are the spins alone, without the orbital moments that spin–orbit coupling brings. The real moments on uranium, and their order, may be quite different, or they may vanish.", "r²SCAN puts the filled 5f levels of uranium too high and the empty ones too low, so the real gap may be much wider than r²SCAN's.", "r²SCAN+rVV10 can choose the wrong magnetic order, or give one to a crystal that really has none."], "caution": "The crystal's structure or ground state is in some doubt; see the notes after the results.", "structure": {"cell": {"a": 7.419, "b": 4.28, "c": 8.679, "beta": 106.51}, "sites": [["Cs", "1a", 0, 0, 0], ["Cs", "1e", 0.5, 0.5, 0], ["Y", "1f", 0, 0.5, 0.5], ["U", "1g", 0.5, 0, 0.5], ["Se", "2m", 0.2236, 0, 0.6877], ["Se", "2n", 0.2633, 0.5, 0.31]], "relaxed_in": "r²SCAN+rVV10", "starting_structure": "a calculated one from the Alexandria database"}, "values": {"filled_shells": {"Cs 5p": {"electrons_per_atom": 6.0, "centre_eV": -10.21, "lower_mark_eV": -10.7, "upper_mark_eV": -10.0}, "Y 4d": {"electrons_per_atom": 1.7, "centre_eV": null, "lower_mark_eV": null, "upper_mark_eV": -2.6}, "U 6d": {"electrons_per_atom": 2.0, "centre_eV": null, "lower_mark_eV": null, "upper_mark_eV": -3.0}, "U 5f": {"electrons_per_atom": 3.2, "centre_eV": -0.37, "lower_mark_eV": -2.2, "upper_mark_eV": -0.1}, "Se 4p": {"electrons_per_atom": 4.8, "centre_eV": -3.43, "lower_mark_eV": -4.5, "upper_mark_eV": -2.6}}, "shares_within_0.3_eV_of_the_valence_band_top_percent": {"U 5f": 91, "Se 4p": 4, "Y 4d": 2, "U 6d": 2, "the rest": 2}, "shares_within_0.3_eV_of_the_conduction_band_bottom_percent": {"U 6d": 33, "Y 4d": 27, "Se 4p": 7, "U 5f": 7, "the rest": 26}, "shares_of_the_highest_filled_state_percent": {"U 5f": 83, "Se 4p": 15, "the rest": 1}, "shares_of_the_lowest_empty_state_percent": {"U 6d": 39, "Y 4d": 27, "Se 4p": 6, "the rest": 29}, "other_spins_edge_below_the_valence_band_top_eV": 2.16, "other_spins_edge_above_the_conduction_band_bottom_eV": 0.2, "top_and_bottom_have_opposite_spins": false}, "ground_state": {"method": "r²SCAN+rVV10", "program": "our DFT code", "energy_above_hull_meV_per_atom": 5, "magnetic_order": "ferromagnetic", "kind_of_order_is_decided_in_this_method": false}, "notes_on_the_results": {"notes": ["Part of Y 4d lies far down, among the s bands, which pull its lower mark down to −11.9 eV, and can pull its centre too, which comes out at −4.29 eV, so neither is given as a value.", "Part of U 6d lies far down, among the s bands, which pull its lower mark down to −13.6 eV, and can pull its centre too, which comes out at −4.94 eV, so neither is given as a value.", "The highest energy at which Cs 5p holds most of the states is −9.89 eV, and the next band begins 4.75 eV above that.", "The remaining notes are on the crystal's structure and ground state.", "The magnetic order is undecided, since the lowest states are too close to rank with confidence.", "The gap depends on the order: in r²SCAN+rVV10 and on the same k-points, another state, with opposed spins and no net moment, has a gap of 0.21 eV."]}, "run_times": {"this_property": ["Our DFT code, r²SCAN+rVV10 single point with density of states (8 atoms, 200 k-points, 728-point k-mesh for the density of states, spin-polarised): 6.1 min on 16 vCPUs (Intel Xeon)."]}}